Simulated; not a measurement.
{"formula": "SrAu2Sn2", "space_group": "I4/mmm", "property": "Mössbauer parameters", "of": {"nucleus": "119Sn"}, "method": {"name": "r²SCAN", "program": "dft", "known_error": "In our tests its isomer shifts missed 27 measured ones by 0.12 mm/s on average, and its splittings were typically a quarter off, and too large for tin(II)."}, "notes": ["The parameters are for atoms at rest. Velocities are for the γ ray of 23.87 keV. The splitting has the sign of eQVzz, for the excited level's tabulated quadrupole moment Q of −132 mb (Stone, IAEA, INDC(NDS)-0833, 2021).", "The isomer shift is against CaSnO₃ or SnO₂, from the density at the nucleus by a straight line that is fitted to the measured shifts of 27 sites. How well it ranks similar crystals hasn't been tested.", "Spin–orbit coupling is left out, which can move the gradients at and beside Au and Sn. In our tests it moved some heavy elements' by next to nothing, and Bi's in Bi₂Se₃ by over half."], "caution": "The crystal's structure or ground state is in some doubt; see the notes after the results.", "values": {"sites": {"Sn": {"isomer_shift_mm_per_s": 1.94, "quadrupole_splitting_mm_per_s": -0.49, "Vzz_1e21_V_per_m2": 5.95, "asymmetry": 0, "Vzz_axis": "along c (towards a neighbouring Sn)"}}}, "structure": {"cell": {"a": 4.813, "c": 11.045}, "sites": [["Sr", "2a", 0, 0, 0], ["Au", "4d", 0, 0.5, 0.25], ["Sn", "4e", 0, 0, 0.3711]], "relaxed_in": "r²SCAN", "starting_structure": "a calculated one from the Open Quantum Materials Database"}, "ground_state": {"method": "r²SCAN", "program": "dft", "energy_above_hull_meV_per_atom": 40, "magnetic_order": "none"}, "notes_on_the_results": {"notes": ["By Löwdin's projections, Sn's valence shell holds 1.46 s and 2.99 p electrons, of which the p orbital along the axis of Vzz holds 0.88 electrons, and the two across it 1.05 each on average. These counts move charge from anions to cations, so they compare only between sites with like neighbours, and to about 0.03 electron. In our tests an imbalance of under 0.2 electron followed the gradient poorly. In a few test crystals an s electron was worth about +3.6 mm/s of shift, and a p electron −0.4.", "The remaining notes are on the crystal's structure and ground state.", "The crystal lies 40 meV per atom above another structure of this formula, one from the Materials Project in space group P4/nmm."]}, "run_times": {"this_property": ["r²SCAN single point with electric field gradients, 2 runs (5 atoms): 37 s (1,600 k-points) and 49 s (3,200 k-points) on 4 vCPUs (Intel Xeon).", "r²SCAN single point (5 atoms, 864 k-points): 27 s on 4 vCPUs (Intel Xeon).", "Together these used 7.5 vCPU-minutes."]}}